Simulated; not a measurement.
{"formula": "Zr3NiPd3As4", "space_group": "Pm", "property": "plasma frequency and Fermi velocity", "method": {"name": "r²SCAN", "program": "The DFT code and BoltzTraP2 26.3.1", "known_error": "In our tests on 28 metals, its plasma frequencies missed the measured ones by 13% in the median and were mostly too high, most of all in the magnets Fe and FeSn, at 1.7 and 2.6 times the measured."}, "notes": ["BoltzTraP2 interpolated the bands from 2126 irreducible k-points. The sums over the Fermi surface are at 300 K, without spin–orbit coupling. The plasma frequency is Drude's, unscreened. All electrons are taken to have one mean free path λ, which isn't calculated. Correlations that make electrons heavier are left out."], "caution": "Some of these results are doubtful; see the notes after them.", "values": {"plasma_frequency_eV": 1.05, "rms_fermi_velocity_1e5_m_per_s": 2.63, "resistivity_times_mean_free_path_1e-16_ohm_m2": 126, "lowest_plasma_frequency_eV": 0.82, "highest_plasma_frequency_eV": 1.19, "resistivity_times_mean_free_path_along_best_axis_1e-16_ohm_m2": 104, "resistivity_times_mean_free_path_along_worst_axis_1e-16_ohm_m2": 205}, "structure": {"cell": {"a": 6.604, "b": 3.902, "c": 7.593, "beta": 90.37}, "sites": [["Zr", "1a", 0, 0, 0], ["Zr", "1a", 0.4951, 0, 0.8688], ["Zr", "1b", 0.5673, 0.5, 0.4898], ["Ni", "1b", 0.6633, 0.5, 0.1232], ["Pd", "1a", 0.4045, 0, 0.2401], ["Pd", "1a", 0.8814, 0, 0.6126], ["Pd", "1b", 0.1794, 0.5, 0.7362], ["As", "1a", 0.2789, 0, 0.5508], ["As", "1a", 0.7927, 0, 0.2916], ["As", "1b", 0.2811, 0.5, 0.0623], ["As", "1b", 0.78, 0.5, 0.8192]], "relaxed_in": "r²SCAN", "starting_structure": "a calculated one from the Open Quantum Materials Database"}, "ground_state": {"method": "r²SCAN", "program": "dft", "energy_above_hull_meV_per_atom": 19, "magnetic_order": "none"}, "notes_on_the_results": {"notes": ["The plasma frequency is 1.19 eV at 21° from [10−1], 1.10 along b and 0.82 at 13° from [101], with a root mean square of 1.05. On their own k-mesh, these sums have 0.11 states per eV and atom at the Fermi level.", "The resistivity times λ is 104 × 10⁻¹⁶ Ω m² along b, 106 at 23° from [10−1] and 205 at 15° from [101], with a harmonic mean of 126.", "In this method it has few carriers, whose number rests on a slight overlap of the bands, so these figures are only rough."]}, "run_times": {"this_property": ["r²SCAN single point with band energies, 8 runs (11 atoms, 216 k-points): from 21 s (bands at 105 k-points) to 57 s (bands at 1,063 k-points) on 16 vCPUs (AMD EPYC), summing to 5.5 min.", "BoltzTraP2, band interpolation and Boltzmann transport, 4 runs (11 atoms, 4 bands): from 2 s (105 irreducible k-points) to 26 s (2,126 irreducible k-points) on 4 vCPUs (AMD EPYC), summing to 34 s.", "Together these used 91 vCPU-minutes."]}}